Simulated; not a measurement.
{"formula": "FrCeS2", "space_group": "P6_3/mmc", "property": "orbital make-up of the electronic states", "method": {"name": "r²SCAN+rVV10, with Löwdin's projections of the states", "program": "our DFT code", "known_error": "In our tests on 61 crystals, our DFT code and VASP agreed within 0.05 eV on a centre and 1 point on a share nine times in ten, but another choice of orbitals often changes a share by 10 to 60% of itself, and typically moves a centre by 0.1 eV, or by 0.3 for an early metal's d and 0.7 for a metal's p."}, "notes": ["Our DFT code projects the states on free atoms' orbitals, made orthogonal by Löwdin's method, and our own script averages over energy, so counts and shares are approximate.", "A shell's centre is the mean energy of the middle 80% of its filled states, over all its element's atoms, and its marks are the means around their 10% and 90% points. Its count includes its share of the bonds, so a formally empty shell has one too.", "Energies are from the valence-band top, and states are counted down to −12 eV, or −17 for Ce 5d and S 3p. A shell may have gaps between its marks, so its centre is a mean and needn't be a level. Weight in a distant band can pull a mark far out, and the centre too.", "The shares of the highest filled and the lowest empty state are means over any states that are degenerate with them. Those within 0.3 eV can differ, since a flatter band nearby can outweigh that state.", "The rest of the states lies in shells that aren't named, such as most elements' outer s, or in no orbital, as between the atoms. Most metals' empty p shells aren't projected on, so their neighbours' counts and shares take in part of that weight.", "The d shell of Ce is wide enough to take in part of the neighbours' states, so its weight in the filled states can be too high.", "These states are calculated without spin–orbit coupling, which would split Ce 4f.", "The remaining notes are on the crystal's structure and ground state.", "Nearly all the compounds of Fr from which the hull is built are copies of like elements' compounds, so a missing competing phase is likelier than usual.", "r²SCAN leaves the 4f electron of trivalent Ce at the Fermi level, which can make an insulator a metal. A partly filled 4f shell has several states in r²SCAN, and a calculation can end in one that is up to 0.1 eV per atom above the lowest.", "Beside the open 4f shell of trivalent Ce, Eu or Yb, the gap in r²SCAN+rVV10 usually opens at the 4f levels, and was 4 to 8 times too narrow in our tests on five oxides.", "r²SCAN+rVV10 can choose the wrong magnetic order, or give one to a crystal that really has none."], "caution": "The crystal's structure or ground state is in some doubt; see the notes after the results.", "values": {"filled_shells": {"Ce 5d": {"electrons_per_atom": 1.7, "centre_eV": null, "lower_mark_eV": null, "upper_mark_eV": -2.7}, "Ce 4f": {"electrons_per_atom": 1.2, "centre_eV": -0.31, "lower_mark_eV": -2.4, "upper_mark_eV": 0.0}, "S 3p": {"electrons_per_atom": 4.9, "centre_eV": -2.97, "lower_mark_eV": -3.8, "upper_mark_eV": -2.3}}, "shares_within_0.3_eV_of_the_valence_band_top_percent": {"Ce 4f": 99, "Ce 5d": 1}, "shares_within_0.3_eV_of_the_conduction_band_bottom_percent": {"Ce 4f": 80, "Ce 5d": 13, "S 3p": 1, "the rest": 6}, "shares_of_the_highest_filled_state_percent": {"Ce 4f": 100}, "shares_of_the_lowest_empty_state_percent": {"Ce 5d": 63, "S 3p": 4, "the rest": 33}, "other_spins_edge_below_the_valence_band_top_eV": 2.06, "other_spins_edge_above_the_conduction_band_bottom_eV": 0.13, "top_and_bottom_have_opposite_spins": false}, "structure": {"cell": {"a": 4.269, "c": 16.335}, "sites": [["Fr", "2c", "1/3", "2/3", 0.25], ["Ce", "2a", 0, 0, 0], ["S", "4f", "1/3", "2/3", 0.5917]], "relaxed_in": "r²SCAN+rVV10", "starting_structure": "a guess, made by putting other elements into another crystal's structure, with its cell estimated from like compounds, by learned potentials and a fit to DFT's volumes"}, "ground_state": {"method": "r²SCAN+rVV10", "program": "our DFT code", "energy_above_hull_meV_per_atom": 0, "magnetic_order": "ferromagnetic", "kind_of_order_is_decided_in_this_method": false}, "notes_on_the_results": {"notes": ["Part of Ce 5d lies far down, among the s bands, which pull its lower mark down to −12.6 eV, and can pull its centre too, which comes out at −4.31 eV, so neither is given as a value.", "The remaining notes are on the crystal's structure and ground state.", "The magnetic order is undecided, since the lowest states are too close to rank with confidence.", "The gap depends on the order: in r²SCAN+rVV10 and on the same k-points, another state, with opposed spins and no net moment, has a gap that is 0.08 eV wider."]}, "run_times": {"this_property": ["Our DFT code, r²SCAN+rVV10 single point with density of states (8 atoms, 192 k-points, 900-point k-mesh for the density of states, spin-polarised): 38 s on 16 vCPUs (Intel Xeon)."]}}